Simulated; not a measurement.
{"material": "amorphous Si₈₃B₁₇ oxide", "family": "silicate glasses and oxynitrides", "design": {"base": "Si", "second": "B", "second_percent": 17, "third": null, "third_percent": 0, "fourth": null, "fourth_percent": 0, "nitrogen": 0}, "nominal_atomic_percent": {"B": 5.83, "O": 65.69, "Si": 28.47}, "method": "One cell of this glass, which learned potentials quenched from the melt and DFT then relaxed. One cell's values scatter about the glass's. Springs kept the hot anions from pairing. So fast a quench leaves more disorder than a real glass has, and the composition may really crystallise or unmix. VASP then calculated the cells in r²SCAN+rVV10 at one k-point, without spin. A learned potential proposes how the ions follow a strain or a field, and directions in which it slides are pinned. That can leave one cell's modulus a fifth too high. The moduli are Voigt's averages, an upper bound. Neighbours are counted within 1.32 times the cation's usual distance to its three nearest anions, and their means are over the cations. The mean bond length averages each kind of bond's median. The formation energy is from the elements' crystals and molecules, with no correction. The electrons' responses are plain r²SCAN's. The spectrum is of independent electrons on a finer mesh, with the empty bands raised by HSE06's shift. Tauc's line is fitted where α is 30,000 to 200,000 per cm, and no gap is given where it ends well below the cells' lowest transitions. The index is at 633 nm, from ε∞ in a finite field, with that spectrum's dispersion.", "check_against_measurements": {"summary": "Against measurements on dense films and bulk glasses of oxides and oxynitrides, this method's mean error, and its root-mean-square error in a change, were: density 1% low and 5% (45 cases); Young's modulus 18% low and 21% (29 cases); index 1% high and 3% (34 cases); dielectric constant κ 3% low and 37% (76 cases); Tauc gap 13% low and 23% (31 cases, and 1 with no value). Over amorphous materials of all sorts, they were 1% high and 2% for 50 bond lengths, and 1% high and 13% for 53 coordination numbers. No formation energy or thermal conductivity was compared.", "properties": {"density": {"bar": "met", "least_change_taken_as_resolved": "12%"}, "Young's modulus": {"bar": "missed, with an error in a change of 21% (23% among films), against a bar of 11% and 64% for predicting no change", "least_change_taken_as_resolved": "26%"}, "refractive index": {"bar": "missed, with an error in a change of 4.1% among films, against a bar of 3.5% and 19% for predicting no change", "least_change_taken_as_resolved": "7%"}, "dielectric constant κ": {"bar": "missed, with an error in a change of 37% (45% among films), against a bar of 15% and 90% for predicting no change", "least_change_taken_as_resolved": "57%"}, "Tauc gap": {"bar": "missed, with an error in a change of 23%, against a bar of 9% and 39% for predicting no change", "least_change_taken_as_resolved": "26%"}, "mean bond length": {"bar": "missed, with an error in a change of 2.7% among films, against a bar of 2% and 22% for predicting no change", "least_change_taken_as_resolved": "4%"}, "mean coordination number": {"bar": "missed, with an error in a change of 13% (15% among films), against a bar of 10% and 69% for predicting no change", "least_change_taken_as_resolved": "17%"}}}, "atoms_in_the_cell": {"B": 6, "O": 67, "Si": 29}, "density_g_per_cm3": 2.364, "youngs_modulus_gpa": 68.394, "mean_coordination": 3.829, "mean_bond_length_angstrom": 1.588, "formation_energy_ev_per_atom": -2.893, "static_dielectric_constant": 4.012, "refractive_index": 1.502, "tauc_gap_ev": 7.945, "bulk_modulus_gpa": 41.67, "shear_modulus_gpa": 27.883, "electronic_dielectric_constant": 2.233, "hse06_gap_between_levels_at_gamma_ev": 7.325, "failures": [], "structure_from_the_learned_potential": {"cubic_cell_side_angstrom": 11.138, "positions_angstrom": {"B": [[1.284, 6.2, 9.89], [4.34, 9.19, 3.508], [0.446, 10.576, 0.275], [3.109, 0.19, 3.326], [1.15, 4.257, 3.427], [1.549, 9.536, 2.959]], "O": [[6.01, 8.401, 0.197], [9.125, 3.784, 2.255], [0.672, 9.283, 10.992], [7.571, 2.575, 7.194], [4.604, 8.543, 2.389], [2.149, 5.058, 3.95], [2.951, 1.269, 6.578], [3.66, 3.471, 5.416], [10.553, 10.868, 1.127], [6.259, 5.662, 6.075], [8.478, 6.254, 2.184], [10.712, 2.367, 0.914], [1.058, 1.554, 8.836], [5.732, 1.871, 0.724], [0.446, 0.758, 5.16], [7.506, 7.077, 8.729], [5.28, 5.759, 8.41], [6.242, 10.06, 5.185], [10.156, 3.009, 9.199], [4.552, 6.354, 1.112], [7.427, 4.652, 4.041], [9.35, 7.817, 4.132], [10.086, 1.268, 3.189], [3.095, 1.426, 3.894], [6.764, 7.172, 3.895], [4.576, 4.038, 11.122], [4.22, 8.525, 4.687], [1.095, 9.395, 4.229], [5.368, 7.94, 6.895], [1.582, 10.156, 6.716], [4.23, 10.185, 6.833], [8.134, 10.023, 10.886], [2.072, 10.78, 2.609], [7.937, 8.781, 2.075], [9.671, 2.68, 5.356], [6.526, 4.474, 1.697], [7.451, 4.236, 9.046], [6.58, 1.088, 3.291], [4.215, 10.567, 3.548], [7.938, 9.905, 8.42], [3.346, 1.863, 10.46], [6.523, 5.864, 10.732], [10.077, 5.538, 8.516], [1.078, 4.835, 9.773], [5.314, 1.412, 5.475], [3.635, 5.941, 6.201], [0.555, 4.562, 2.216], [8.289, 1.207, 1.281], [2.911, 10.97, 8.876], [0.748, 3.143, 4.109], [5.545, 2.489, 9.207], [9.845, 1.184, 7.369], [10.087, 4.757, 0.016], [8.292, 8.146, 6.506], [3.32, 8.535, 0.135], [10.278, 9.665, 5.812], [1.088, 6.995, 8.766], [6.234, 10.632, 1.366], [7.713, 1.285, 9.445], [7.945, 0.73, 5.481], [4.79, 5.364, 3.945], [1.38, 0.377, 11.099], [1.546, 8.461, 2.117], [1.494, 6.753, 11.117], [10.004, 0.257, 9.668], [10.719, 7.114, 6.414], [9.853, 8.158, 8.63]], "Si": [[4.81, 2.507, 10.665], [3.775, 1.884, 5.328], [10.468, 3.917, 1.348], [8.42, 10.951, 9.591], [8.138, 7.552, 3.092], [0.566, 10.32, 5.469], [9.682, 8.169, 5.672], [7.898, 4.771, 2.498], [1.751, 8.272, 0.498], [9.888, 1.134, 1.605], [6.718, 0.991, 1.68], [4.619, 7.954, 0.905], [6.289, 5.717, 4.476], [7.097, 2.656, 8.74], [10.616, 4.489, 9.633], [5.065, 9.188, 5.916], [2.197, 0.919, 9.834], [5.053, 6.345, 6.921], [10.584, 1.505, 8.772], [2.893, 10.938, 7.263], [10.813, 1.981, 4.431], [10.766, 6.95, 8.043], [5.522, 5.163, 0.626], [6.487, 0.51, 4.818], [6.742, 5.715, 9.164], [7.113, 9.41, 0.828], [8.733, 1.818, 6.361], [8.315, 8.342, 8.12], [3.498, 4.974, 4.867]]}}, "structure_relaxed_by_dft": {"cubic_cell_side_angstrom": 11.108, "positions_angstrom": {"B": [[1.292, 6.16, 9.859], [4.319, 9.144, 3.511], [0.421, 10.528, 0.258], [3.078, 0.205, 3.316], [1.153, 4.27, 3.41], [1.522, 9.526, 2.953]], "O": [[5.987, 8.363, 0.181], [9.103, 3.776, 2.249], [0.643, 9.232, 10.944], [7.549, 2.564, 7.168], [4.615, 8.524, 2.382], [2.144, 5.076, 3.945], [2.95, 1.271, 6.559], [3.661, 3.483, 5.407], [10.508, 10.826, 1.122], [6.241, 5.628, 6.102], [8.43, 6.24, 2.174], [10.686, 2.361, 0.897], [1.06, 1.545, 8.798], [5.715, 1.89, 0.71], [0.453, 0.773, 5.153], [7.502, 7.053, 8.726], [5.257, 5.753, 8.438], [6.234, 10.021, 5.163], [10.117, 2.991, 9.161], [4.526, 6.333, 1.113], [7.419, 4.639, 4.055], [9.353, 7.809, 4.101], [10.065, 1.27, 3.179], [3.097, 1.449, 3.873], [6.77, 7.164, 3.933], [4.561, 4.044, 11.065], [4.223, 8.462, 4.688], [1.092, 9.381, 4.233], [5.38, 7.917, 6.907], [1.57, 10.137, 6.721], [4.224, 10.151, 6.808], [8.121, 9.97, 10.843], [2.031, 10.777, 2.6], [7.89, 8.778, 2.082], [9.648, 2.697, 5.339], [6.487, 4.438, 1.721], [7.427, 4.213, 9.037], [6.549, 1.069, 3.263], [4.153, 10.516, 3.568], [7.913, 9.87, 8.376], [3.317, 1.872, 10.443], [6.542, 5.837, 10.742], [10.063, 5.523, 8.471], [1.083, 4.793, 9.731], [5.31, 1.414, 5.458], [3.617, 5.938, 6.216], [0.555, 4.567, 2.196], [8.263, 1.205, 1.263], [2.929, 10.942, 8.86], [0.752, 3.154, 4.089], [5.514, 2.466, 9.161], [9.815, 1.167, 7.335], [10.051, 4.75, 11.106], [8.281, 8.085, 6.482], [3.294, 8.513, 0.137], [10.233, 9.659, 5.809], [1.114, 6.957, 8.73], [6.194, 10.612, 1.308], [7.692, 1.273, 9.42], [7.937, 0.727, 5.442], [4.787, 5.377, 3.953], [1.365, 0.352, 11.054], [1.523, 8.449, 2.111], [1.478, 6.715, 11.088], [9.983, 0.242, 9.635], [10.729, 7.111, 6.377], [9.848, 8.139, 8.594]], "Si": [[4.785, 2.508, 10.624], [3.771, 1.896, 5.311], [10.44, 3.914, 1.333], [8.397, 10.907, 9.554], [8.118, 7.543, 3.087], [0.559, 10.305, 5.47], [9.669, 8.15, 5.646], [7.869, 4.75, 2.503], [1.726, 8.237, 0.496], [9.859, 1.131, 1.596], [6.689, 0.992, 1.654], [4.598, 7.934, 0.903], [6.286, 5.706, 4.5], [7.071, 2.638, 8.711], [10.586, 4.468, 9.59], [5.066, 9.146, 5.906], [2.19, 0.914, 9.808], [5.037, 6.327, 6.942], [10.555, 1.491, 8.734], [2.896, 10.91, 7.247], [10.793, 1.993, 4.417], [10.765, 6.931, 8.003], [5.505, 5.146, 0.642], [6.473, 0.503, 4.795], [6.732, 5.699, 9.168], [7.082, 9.378, 0.811], [8.711, 1.817, 6.328], [8.301, 8.306, 8.093], [3.487, 4.989, 4.866]]}}, "run_times": ["melt and quench on the learned potential PET-MAD-S 1.6 (with VASP's single points, to correct its pressure), 3 runs (99 to 102 atoms): 2,491 to 2,743 s each on 4 vCPUs (Intel Xeon).", "r²SCAN+rVV10 relaxation in VASP, 6 runs (99 to 102 atoms): 306 to 498 s each on 16 vCPUs (AMD EPYC).", "r²SCAN response to a field in VASP, 4 runs (99 to 102 atoms): 847 to 1,536 s each on 16 vCPUs (AMD EPYC).", "r²SCAN+rVV10 force constants in VASP, 4 runs (99 to 102 atoms): 443 to 759 s each on 16 vCPUs (AMD EPYC, Intel Xeon).", "r²SCAN+rVV10 elastic constants in VASP, 6 runs (99 to 102 atoms): 660 to 1,003 s each on 16 vCPUs (AMD EPYC, Intel Xeon).", "HSE06 levels in VASP, 4 runs (99 to 102 atoms): 112 to 170 s each on 16 vCPUs (AMD EPYC).", "r²SCAN optical spectrum in VASP, 4 runs (99 to 102 atoms): 359 to 588 s each on 16 vCPUs (AMD EPYC, Intel Xeon).", "melt and quench on the learned potential PET-MAD-S 1.6, 3 runs (102 atoms): 3,012 to 5,733 s each on 4 vCPUs (AMD EPYC, Intel Xeon).", "r²SCAN response to a field in VASP (again, by damped steps, as the Born charges had missed their sum rule), 3 runs (102 atoms): 1,572 to 2,538 s each on 16 vCPUs (AMD EPYC)."]}